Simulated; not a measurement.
{"formula": "MnIn2TiO6", "space_group": "R3", "property": "magnetic ground state among collinear orders", "method": {"name": "r²SCAN+U (U = 1.7 eV on Mn and 1.4 eV on Ti)", "program": "dft", "known_error": "On oxides and halides with a U in our tests, it told rightly whether a magnet has a net moment or is an antiferromagnet in 158 of 184, missed measured ordered moments by 0.3 μB on average, and gave an order to 10 of 11 that really have none. Its competing phases and elements may have used any of our builds. Put on one zero, their energies agreed within 0.13 meV per atom in nine of ten, but about one magnetic run in fifty ended in another state."}, "notes": ["The moments are spins alone, and a site's is that within a sphere whose radius is about 0.4 of its atom's shortest bond.", "In our tests on oxides of divalent Mn or Ni, the gap in r²SCAN with a U was mostly too narrow, by up to 1.8 eV."], "caution": "Some of these results are doubtful; see the notes after them.", "values": {"magnetic_order": "ferromagnetic", "kind_of_order_is_decided_in_this_method": false, "net_moment_μB_per_formula_unit": 5.0, "magnetisation_T": 0.49, "site_moments_μB": {"Mn": 4.13, "Ti": 0.07}, "list_of_orders": [{"order": "spins opposed in none of the Mn–Mn pairs at 5.36 Å and all at 5.68 Å", "energy_meV_per_magnetic_atom": -0.3}, {"order": "parallel spins", "energy_meV_per_magnetic_atom": 0}, {"order": "spins opposed in 2/3 of the Mn–Mn pairs at 5.36 Å and 1/3 at 5.68 Å", "energy_meV_per_magnetic_atom": 0.5}, {"order": "spins opposed in 2/3 of the Mn–Mn pairs at 5.36 Å and 2/3 at 5.68 Å", "energy_meV_per_magnetic_atom": 0.5}]}, "structure": {"cell": {"a": 5.357, "c": 14.28}, "sites": [["Mn", "3a", 0, 0, 0], ["In", "3a", 0, 0, 0.2196], ["In", "3a", 0, 0, 0.7201], ["Ti", "3a", 0, 0, 0.5086], ["O", "9b", 0.0075, 0.7182, 0.6071], ["O", "9b", 0.0333, 0.3328, 0.1141]], "relaxed_in": "r²SCAN+U (U = 1.7 eV on Mn and 1.4 eV on Ti)", "starting_structure": "a calculated one from the Alexandria database"}, "ground_state": {"method": "r²SCAN+U", "program": "dft", "energy_above_hull_meV_per_atom": 54}, "notes_on_the_results": {"notes": ["By their coarse meshes of k-points, the list's energies can be several meV off.", "The lowest orders that were compared lie within 1 meV per magnetic atom of each other, so in this method the crystal would order only below about 10 K, if at all, unless other pairs of spins couple more strongly.", "The magnetic order is undecided, since the lowest states are too close to rank with confidence. One of them has opposed spins and no net moment, and the values are for another.", "No state is clearly lower than this one, of those found from four collinear starts. The list's distances and energies, per Mn, are from rougher runs with fewer k-points, on the structure relaxed from parallel spins. With the full k-points, and relaxed only where that promised a gain, the best other state lies 0.3 meV per Mn lower. That is so slight that parallel spins are shown by convention. The gap depends on the order: in r²SCAN+U and on the same k-points, another state, with opposed spins and no net moment, has a gap that is 0.29 eV wider."]}}